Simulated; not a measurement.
{"formula": "LiBiS2", "space_group": "R-3m", "property": "orbital make-up of the electronic states", "method": {"name": "r²SCAN, with Löwdin's projections of the states", "program": "our DFT code", "known_error": "In our tests on 61 crystals, our DFT code and VASP agreed within 0.05 eV on a centre and 1 point on a share nine times in ten, but another choice of orbitals often changes a share by 10 to 60% of itself, and typically moves a centre by 0.1 eV, or by 0.3 for an early metal's d and 0.7 for a metal's p."}, "notes": ["Our DFT code projects the states on free atoms' orbitals, made orthogonal by Löwdin's method, and our own script averages over energy, so counts and shares are approximate.", "A shell's centre is the mean energy of the middle 80% of its filled states, over all its element's atoms, and its marks are the means around their 10% and 90% points. Its count includes its share of the bonds, so a formally empty shell has one too.", "Energies are from the valence-band top, and states are counted down to −17 eV. A shell may have gaps between its marks, so its centre is a mean and needn't be a level. Weight in a distant band can pull a mark far out, and the centre too.", "The shares of the highest filled and the lowest empty state are means over any states that are degenerate with them. Those within 0.3 eV can differ, since a flatter band nearby can outweigh that state.", "The rest of the states lies in shells that aren't named, such as most elements' outer s, or in no orbital, as between the atoms. Most metals' empty p shells aren't projected on, so their neighbours' counts and shares take in part of that weight.", "These states are calculated without spin–orbit coupling, which would split Bi 6p.", "The remaining notes are on the crystal's structure and ground state.", "Without spin–orbit coupling, the gap in r²SCAN of a compound of Pb, Bi or Po can be far wider than the real one, as it is in PbTe and Bi₂Te₃.", "With spin–orbit coupling a gap in r²SCAN is usually too narrow, so it needn't be nearer the real one than the gap without."], "structure": {"cell": {"a": 3.964, "c": 18.991}, "sites": [["Li", "3a", 0, 0, 0], ["Bi", "3b", 0, 0, 0.5], ["S", "6c", 0, 0, 0.2539]], "relaxed_in": "r²SCAN", "starting_structure": "a calculated one from the Materials Project"}, "values": {"filled_shells": {"Bi 6s": {"electrons_per_atom": 2.0, "centre_eV": -9.9, "lower_mark_eV": -13.6, "upper_mark_eV": -2.4}, "Bi 6p": {"electrons_per_atom": 2.1, "centre_eV": null, "lower_mark_eV": null, "upper_mark_eV": -2.3}, "S 3p": {"electrons_per_atom": 4.9, "centre_eV": -2.28, "lower_mark_eV": -4.5, "upper_mark_eV": -0.8}}, "shares_within_0.3_eV_of_the_valence_band_top_percent": {"S 3p": 83, "Bi 6s": 13, "Bi 6p": 1, "the rest": 2}, "shares_within_0.3_eV_of_the_conduction_band_bottom_percent": {"Bi 6p": 64, "S 3p": 11, "the rest": 25}, "shares_of_the_highest_filled_state_percent": {"S 3p": 80, "Bi 6s": 16, "the rest": 4}, "shares_of_the_lowest_empty_state_percent": {"Bi 6p": 66, "S 3p": 2, "the rest": 32}}, "ground_state": {"method": "r²SCAN", "program": "our DFT code", "energy_above_hull_meV_per_atom": 0, "magnetic_order": "none"}, "notes_on_the_results": {"notes": ["Part of Bi 6p lies far down, among the s bands, which pull its lower mark down to −12.4 eV, and can pull its centre too, which comes out at −4.52 eV, so neither is given as a value.", "The remaining notes are on the crystal's structure and ground state.", "Only estimates put some other structures of this formula higher, so one may still be lower. They rest on stored DFT results in our DFT code's r²SCAN+rVV10 and VASP's r²SCAN+rVV10, shifted by a fit to the scale of our DFT code's r²SCAN. Only the shift depends on structures that a learned potential relaxed."]}, "run_times": {"this_property": ["Our DFT code, r²SCAN single point with density of states (4 atoms, 8×8×8 k-mesh, 16×16×16 k-mesh for the density of states): 25 s on 4 vCPUs (Intel Xeon)."]}}